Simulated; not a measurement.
{"formula": "Cs3GdF6", "space_group": "I4/m", "property": "Mössbauer parameters", "of": {"nucleus": "155Gd"}, "method": {"name": "r²SCAN", "program": "dft", "known_error": "In our tests its isomer shifts missed 17 measured ones by 0.02 mm/s on average, of a range of 0.7."}, "notes": ["The parameters are for atoms at rest. Velocities are for the γ ray of 86.5 keV. The coupling is eQVzz, for the ground level's tabulated quadrupole moment Q of +1270 mb (Stone, IAEA, INDC(NDS)-0833, 2021).", "The isomer shift is against a source in SmPd₃, from the density at the nucleus by a straight line that is fitted to the measured shifts of 17 sites. Thirteen of those sites are in closely related silicides, and none is in an oxide. In our tests on three metals, Vzz was 0.4 to 1.6 times the measured one.", "Spin–orbit coupling is left out, which can move the gradients at and beside Gd. In our tests it moved some heavy elements' by next to nothing, and Bi's in Bi₂Se₃ by over half.", "The gradients are those of the magnetic state, whose order, uneven filling of the orbitals or slight distortion can give a site a gradient or an asymmetry that the structure's symmetry forbids.", "The remaining notes are on the crystal's structure and ground state.", "The gap of a halide in r²SCAN is typically 25 to 35% too narrow, by our tests.", "r²SCAN can choose the wrong magnetic order, or give one to a crystal that really has none."], "caution": "The crystal's structure or ground state is in some doubt; see the notes after the results.", "structure": {"cell": {"a": 6.878, "c": 10.176}, "sites": [["Cs", "2a", 0, 0, 0], ["Cs", "4d", 0, 0.5, 0.25], ["Gd", "2b", 0, 0, 0.5], ["F", "4e", 0, 0, 0.2815], ["F", "8h", 0.2051, 0.3696, 0]], "relaxed_in": "r²SCAN", "starting_structure": "a calculated one from the Alexandria database"}, "values": {"sites": {"Gd": {"isomer_shift_mm_per_s": 0.54, "quadrupole_coupling_mm_per_s": 0.58, "Vzz_1e21_V_per_m2": 1.31, "asymmetry": 0, "Vzz_axis": "along c (towards a neighbouring F)"}}}, "ground_state": {"method": "r²SCAN", "program": "dft", "energy_above_hull_meV_per_atom": 9, "magnetic_order": "ferromagnetic", "kind_of_order_is_decided_in_this_method": false}, "notes_on_the_results": {"notes": ["No hyperfine field is given, since in our tests at Eu and Gd its contact part was 3 to 8 times the whole measured field.", "The remaining notes are on the crystal's structure and ground state.", "Another structure of this formula, one built by analogy in space group P2_1/c, lies 7 meV per atom below the crystal.", "The magnetic order is undecided, since the lowest states are too close to rank with confidence.", "The gap depends on the order: in r²SCAN and on the same k-points, another state, with opposed spins and no net moment, has a gap that is 0.06 eV wider."]}, "run_times": {"this_property": ["r²SCAN single point with electric field gradients (10 atoms, 6×6×6 k-mesh, spin-polarised): 24 s on 16 vCPUs (Intel Xeon)."]}}